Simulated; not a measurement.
{"fragment": "SiH2", "formula": "SiH2", "face": "C49-TiSi₂(021)", "about": "Part of a network of reactions for the thermal atomic layer deposition of TiSi2 on itself. The slab was cut from the crystal at rev-vdW-DF2's lattice (a = 3.537, b = 13.585, c = 3.572 Å), and is 8.6 Å thick, with its lowest 56% of atoms held and Si outermost. In rev-vdW-DF2 it had the lowest surface energy, by only 0.1%, of 34 endings of 9 low-index faces that aren't polar, each in its smallest cell, at chemical potentials midway between those of the film's equilibria with its two neighbouring solids. In rev-vdW-DF2's tests of this slab with Cl, CO and an adatom, a finer k-mesh than the energies' moved an energy of adsorption by up to 0.010 eV (0.7%), a wider cell (where the site was the same) by 0.01 eV (0.8%), and more held layers by 0.04 eV (3.3%), where the percentages are of those energies' mean size. By rev-vdW-DF2's static energies this ending would take up more Si even at the film's Si-poor limit, so a lone fragment here binds to a face that would probably be partly covered. The solid TiSi2 of a cycle's reactions is the usual form, against which this one's static energy is -0.015 eV an atom in rev-vdW-DF2. The film is taken to be this form of the crystal, though it may grow in another, or be amorphous.", "method": "Plane-wave PAW DFT. rev-vdW-DF2 made the structures and vibrations, from starts that learned potentials proposed, and r²SCAN+rVV10, optB88-vdW and RPBE are single points on those structures. optB88-vdW is close kin to rev-vdW-DF2, so their agreement shows little, and RPBE has no dispersion, so it binds large fragments too weakly. A star marks what is adsorbed. Each fragment is alone in its cell on a clean face, where a film that grows is crowded and rough. Energies are electronic, with no zero-point energy unless they say so. The slab is Ti30Si60, with its lowest 50 atoms held, in a cell of 1.36 nm² by 25 Å, with a dipole correction. Its k-mesh is 2×2 shifted for structures and 3×3 for energies, which are extrapolated from a Gaussian smearing of 0.2 eV. Each energy had a search for lower electronic states. rev-vdW-DF2's also tested for a magnet, and the other methods have spin only where it found one. Free molecules and solids were relaxed in rev-vdW-DF2 too, in cells and meshes of their own, and each method has one cutoff for them and the slab. Atoms count as bonded within 1.22 times the sum of their covalent radii plus 0.1 Å, and hollows of different stacking aren't told apart. Wavenumbers are with the slab held still, so by the reduced mass the stretch of a bond to one of its atoms is too low, by up to about half where that atom is much the lighter.", "search": "The learned potential PET-MAD relaxed 32 starts, which were made by docking it at random sites. It then tried 16 changes to the lowest. Another learned potential relaxed 96 more starts. DFT relaxed 5 of the proposed structures.", "known_errors": ["Against 9 binding energies of H, O and small molecules on Ru, Rh and Ir, derived from measurements, the mean absolute error was 0.33 eV (29% of the mean size) in rev-vdW-DF2, 0.49 (43%) in r²SCAN+rVV10, 0.33 (29%) in optB88-vdW and 0.29 (25%) in RPBE. In rev-vdW-DF2, all of them were too strong. RPBE's error is mostly that of NH₃ and two alkanes, which it binds too weakly or not at all. In rev-vdW-DF2, 7 differences between them of over 0.2 eV (0.61 on average) were 25% off, and 100% had the right sign. So rev-vdW-DF2 missed our pass mark (0.2 eV and 25%, with differences under 50% off and 85% right in sign). Trends between faces are barely tested. No measured case had a halogen, a precursor or a large ligand, or was on Mo or a compound.", "A random 75 early fragments were searched again, about three times as hard and from another seed. In rev-vdW-DF2 that found a state over 0.1 eV lower (3% of a mean formation energy) in 6 of them, by at most 0.8 eV. The larger ones among them had had about 50 to 65 starts on PET-MAD, where later ones have 112."], "first_starts_that_became_something_else_on_PET-MAD": {"SiH* + H*": 2, "2 H* + Si*": 1}, "formation_energy_eV": {"reaction": "SiH4(g) → SiH2* + H2(g)", "rev-vdW-DF2": -0.58, "r²SCAN+rVV10": -0.7, "optB88-vdW": -0.46, "RPBE": -0.12, "range": "0.58 eV, 125% of their mean size (0.24 eV without RPBE)", "signs": "agree"}, "in_rev-vdW-DF2": {"bonded": "Si to 2 Si and 2 Ti; H to 1 Ti", "bonds_to_the_slab_Å": {"Si1–Si(s)": [2.28, 2.31], "Si1–Ti(s)": [2.73, 2.99], "H3–Ti(s)": [1.93]}, "own_bonds_Å": {"Si1–H2": 1.49, "Si1–H3": 1.63}, "bader_charge_e": -0.23, "bader_charges_e": {"Si1": 0.95, "H2": -0.59, "H3": -0.59}, "work_function_eV": {"clean": 4.95, "with_it": 4.75}, "d_band_centre_of_the_bonded_atoms_when_clean_eV": 1.01, "largest_move_of_a_slab_atom_Å": 0.31, "wavenumbers_cm-1": "140 268 341 493 521 526 1226 1364 2127", "poses_and_their_eV_above_it_on_the_structures_mesh": [["Si to 2 Si and 2 Ti; H to 1 Ti", 0.0], ["Si to 4 Si and 2 Ti; H to 1 Ti", 0.01], ["Si to 2 Si", 0.09], ["Si to 1 Si and 2 Ti; H to 1 Ti", 0.1], ["Si to 2 Si and 1 Ti", 0.22]], "structure_Å": "Si1 0.00 0.00 0.98; H2 0.09 0.17 2.46; H3 -1.24 1.01 0.69; Ti(s) -1.39 0.84 -1.23; Ti(s) 1.30 -1.48 -1.26; Si(s) 1.42 1.18 -0.36; Si(s) -1.16 -1.80 0.12"}, "run_times": ["a search for a fragment's poses with the learned potential PET-MAD (93 atoms): 103 s on 16 vCPUs (AMD EPYC).", "relaxations with a learned potential, and not DFT (93 atoms): 12 s on one shared H100.", "rev-vdW-DF2 relaxation of a slab, 6 runs (90 to 93 atoms): 52 to 209 s each on 16 vCPUs (AMD EPYC, Intel Xeon).", "rev-vdW-DF2 single point on a slab, with a search for lower electronic states, 4 runs (90 to 93 atoms): 31 to 541 s each on 16 vCPUs (AMD EPYC, Intel Xeon).", "r²SCAN+rVV10 single point on a slab, with a search for lower electronic states, 2 runs (90 to 93 atoms): 119 to 123 s each on 16 vCPUs (AMD EPYC).", "optB88-vdW single point on a slab, with a search for lower electronic states, 2 runs (90 to 93 atoms): 33 to 75 s each on 16 vCPUs (AMD EPYC).", "RPBE single point on a slab, with a search for lower electronic states, 2 runs (90 to 93 atoms): 44 to 76 s each on 16 vCPUs (AMD EPYC, Intel Xeon).", "rev-vdW-DF2 force constants of an adsorbate by finite differences in the DFT code (93 atoms): 266 s on 16 vCPUs (AMD EPYC)."]}